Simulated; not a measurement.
{"step": "P(CH3)2* → PCH3* + CH3*", "face": "Cu(111)", "about": "Part of a network of reactions for the thermal atomic layer deposition of Cu on itself. The slab was cut from the crystal at rev-vdW-DF2's lattice (a = 3.608 Å), and is 6.2 Å thick, with its lowest 50% of atoms held. In rev-vdW-DF2's tests of this slab with Cl, CO and an adatom, a finer k-mesh than the energies' moved an energy of adsorption by up to 0.02 eV (1.4%), a wider cell (where the site was the same) by 0.03 eV (2.2%), and more held layers by 0.04 eV (3.0%), where the percentages are of those energies' mean size.", "method": "Plane-wave PAW DFT in our DFT code. rev-vdW-DF2 made the structures and vibrations, from starts that learned potentials proposed, and r²SCAN+rVV10, optB88-vdW and RPBE are single points on those structures. optB88-vdW is close kin to rev-vdW-DF2, so their agreement shows little, and RPBE has no dispersion, so it binds large fragments too weakly. A star marks what is adsorbed. Each fragment is alone in its cell on a clean face, where a film that grows is crowded and rough. Energies are electronic, with no zero-point energy unless they say so. The slab is Cu64, with its lowest 32 atoms held, in a cell of 0.90 nm² by 22.5 Å, with a dipole correction. Its k-mesh is 2×2 shifted for structures and 4×4 shifted for energies, which are extrapolated from a Gaussian smearing of 0.2 eV. Each energy had a search for lower electronic states. rev-vdW-DF2's also tested for a magnet, and the other methods have spin only where it found one. Wavenumbers are with the slab held still, so by the reduced mass the stretch of a bond to one of its atoms is too low, by up to about half where that atom is much the lighter. Reactants and products are each at their lowest found, and apart, from runs that aren't among those timed here. Atoms count as bonded within 1.22 times the sum of their covalent radii plus 0.1 Å, and hollows of different stacking aren't told apart.", "search": "The learned potential PET-MAD began 18 scans and 40 guesses with the bonds half made, and refined the lowest, which it also tried at 24 other places. Another learned potential climbed from 32 copies of the lowest tops. DFT tried 1 of the lowest paths, and a lower one may exist. Moves between sites and conformers are taken to be faster than the step. One calculator jumped between all these structures, which is the likely cause of any warning on its trajectory's energy.", "known_errors": ["Against 15 barriers of small molecules on Ru, Rh, Ir and NiAl, derived from measurements (three are those of functionals that match molecular beams, one of them RPBE), the mean absolute error was 0.41 eV (46% of the mean size) in rev-vdW-DF2, 0.50 (55%) in r²SCAN+rVV10, 0.35 (39%) in optB88-vdW and 0.16 (18%) in RPBE. On average rev-vdW-DF2 put the 7 from the gas 0.56 eV (77%) too low, the 5 splittings on the surface 0.29 eV (31%) too low and the 3 recombinations 0.28 eV (22%) too high. In rev-vdW-DF2, 29 differences between them of over 0.2 eV (0.87 on average) were 58% off, and 86% had the right sign. So rev-vdW-DF2 missed our pass mark (0.2 eV and 25%, with differences under 50% off and 85% right in sign). RPBE met it. Trends between faces are barely tested. No measured case had a halogen, a precursor or a large ligand, or was on Mo or a silicide.", "A random 162 steps were searched again on PET-MAD alone, about three times as hard and from another seed. In rev-vdW-DF2 its top was over 0.1 eV lower (about 14% of a typical barrier) in 24, and that much higher in 11. Only 10 of the lower ones were converged saddles that lead to the products, and those were at most 0.5 eV lower.", "As a test of the program alone, VASP made r²SCAN+rVV10 single points on the same structures for 1099 steps of smaller fragments without spin. Its barriers differed from our DFT code's by a mean 0.004 eV (0.6% of their mean size), and by at most 0.03."], "outcome": "The top is a saddle that was converged on DFT's forces, with a negative curvature along its mode. DFT relaxations from its two sides gave the structures before and after it. Those could stop at 0.05 eV/Å, so either may be a shelf and no true minimum.", "top_above_the_reactants_eV": {"rev-vdW-DF2": 1.28, "r²SCAN+rVV10": 1.25, "optB88-vdW": 1.32, "RPBE": 1.41, "range": "0.16 eV, 12% of their mean size (0.07 eV without RPBE)"}, "reaction_energy_eV": {"rev-vdW-DF2": 0.61, "r²SCAN+rVV10": 0.4, "optB88-vdW": 0.69, "RPBE": 0.75, "range": "0.35 eV, 57% of their mean size (0.29 eV without RPBE)", "signs": "agree"}, "rates": {"about": "By transition-state theory, at kT/h over the highest in free energy of the top and the two sides, with no tunnelling, diffusion or count of equivalent paths. Where two fragments meet, a constant is per site, and is to be multiplied by both coverages. The adsorbate's atoms vibrate harmonically on a rigid slab, with imaginary modes and those under 50 cm⁻¹ raised to that, which understates the entropy of what is loosely bound.", "°C": [200, 300, 400], "forward": {"rev-vdW-DF2_zero_point_change_to_the_top_eV": -0.05, "rev-vdW-DF2_prefactor_over_the_top_at_300_°C_per_s": "2.9e+12", "log10_rate_constant_per_s": {"rev-vdW-DF2": [-0.7, 1.7, 3.3], "r²SCAN+rVV10": [-0.4, 1.9, 3.5], "optB88-vdW": [-1.1, 1.3, 3.0], "RPBE": [-2.1, 0.5, 2.3], "range": [1.7, 1.4, 1.2], "range_without_RPBE": [0.7, 0.6, 0.5]}}, "backward": {"rev-vdW-DF2_zero_point_change_to_the_top_eV": 0.03, "rev-vdW-DF2_prefactor_over_the_top_at_300_°C_per_s": "2.0e+12", "log10_rate_constant_per_s": {"rev-vdW-DF2": [4.8, 6.1, 7.0], "r²SCAN+rVV10": [3.0, 4.6, 5.7], "optB88-vdW": [5.3, 6.5, 7.3], "RPBE": [4.9, 6.2, 7.1], "range": [2.3, 1.9, 1.6], "range_without_RPBE": [2.3, 1.9, 1.6]}}}, "in_rev-vdW-DF2": {"apart": {"P(CH3)2*": "P to 2 Cu", "CH3*": "C to 3 Cu", "PCH3*": "P to 3 Cu"}, "along_the_path": {"before": {"eV_against_the_top_on_the_structures_mesh": -1.3, "parting_C1–P5_Å": 1.85, "bonded": "P to 2 Cu"}, "top": {"eV_against_the_top_on_the_structures_mesh": 0.0, "parting_C1–P5_Å": 2.53, "bonded": "C to 1 Cu; P to 3 Cu"}, "after": {"eV_against_the_top_on_the_structures_mesh": -0.51, "parting_C1–P5_Å": 4.01, "bonded": "C to 3 Cu; P to 3 Cu"}}, "at_the_top": {"bonds_to_the_slab_Å": {"C1–Cu(s)": [2.11], "P5–Cu(s)": [2.17, 2.17, 2.24]}, "own_bonds_Å": {"C1–H2": 1.09, "C1–H3": 1.09, "C1–H4": 1.1, "P5–C6": 1.84, "C6–H7": 1.1, "C6–H8": 1.1, "C6–H9": 1.1}, "bader_charge_e": -0.19, "bader_charges_e": {"C1": -0.24, "H2": 0.01, "H3": 0.01, "H4": 0.02, "P5": 0.33, "C6": -0.46, "H7": 0.04, "H8": 0.04, "H9": 0.05}, "work_function_eV": {"clean": 5.02, "with_it": 4.14}, "d_band_centre_of_the_bonded_atoms_when_clean_eV": -2.44, "largest_move_of_a_slab_atom_Å": 0.39, "wavenumbers_cm-1": "201i 69 77 137 139 222 234 264 273 347 598 694 704 831 841 1101 1251 1380 1383 1400 1404 2927 2948 3019 3036 3040 3080", "structure_Å": "C1 0.00 0.00 2.44; H2 -0.22 -0.91 3.01; H3 0.66 0.68 2.99; H4 -0.95 0.52 2.24; P5 2.05 -1.18 1.55; C6 2.46 -1.40 3.33; H7 1.69 -2.01 3.84; H8 2.57 -0.43 3.83; H9 3.42 -1.93 3.35; Cu(s) 0.40 -0.22 0.38; Cu(s) 1.70 -2.65 -0.01; Cu(s) 3.15 -0.14 -0.01"}}, "run_times": ["a search for a fragment's poses with the learned potential PET-MAD (73 atoms): 469 s on 16 vCPUs (Intel Xeon).", "a search for a step's saddles with the learned potential PET-MAD (73 atoms): 581 s on 16 vCPUs (AMD EPYC).", "rev-vdW-DF2 search for a saddle and its ends in our DFT code, with the learned potential PET-MAD choosing the steps (73 atoms): 778 s on 16 vCPUs (Intel Xeon).", "rev-vdW-DF2 relaxation of a slab in our DFT code (64 atoms): 33 s on 16 vCPUs (AMD EPYC).", "rev-vdW-DF2 single point on a slab in our DFT code, with a search for lower electronic states, 3 runs (64 to 73 atoms): 61 to 342 s each on 16 vCPUs (AMD EPYC, Intel Xeon).", "r²SCAN+rVV10 single point on a slab in our DFT code, with a search for lower electronic states, 2 runs (64 to 73 atoms): 156 to 1,033 s each on 16 vCPUs (AMD EPYC, Intel Xeon).", "optB88-vdW single point on a slab in our DFT code, with a search for lower electronic states, 2 runs (64 to 73 atoms): 51 to 53 s each on 16 vCPUs (AMD EPYC).", "RPBE single point on a slab in our DFT code, with a search for lower electronic states, 2 runs (64 to 73 atoms): 42 to 77 s each on 16 vCPUs (AMD EPYC).", "searches for saddles and their ends with a learned potential, and not DFT (73 atoms): 18 s on one shared H100.", "rev-vdW-DF2 force constants of an adsorbate by finite differences in our DFT code, 2 runs (73 atoms): 653 to 744 s each on 16 vCPUs (Intel Xeon)."]}